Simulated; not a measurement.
{"formula": "K3Y3MnS8", "space_group": "R-3m", "property": "relaxed structure and formation energy", "method": {"name": "r²SCAN+rVV10", "program": "dft"}, "notes": ["A learned potential took the relaxation's first steps, and DFT finished it. No distortion of lower symmetry was looked for, except any that an order of spins or orbitals brings, so the crystal may be unstable against one.", "The hull is built from a list of measured and predicted phases of these elements, in the same method. Most of those were relaxed by a learned potential and then loosely by DFT, which in a few left the potential's cell as it was.", "In our tests the cohesive energies of 22 transition metals missed by 0.4 eV per atom on average, and a compound carries its elements' errors in proportion.", "A label such as S1 counts that element's sites, in the structure's order.", "Our list of phases has no other structure of this formula, so none was compared.", "Its gap is called direct or indirect in the zone of the magnetic cell, which is twice as large as the crystal's primitive cell and folds its bands.", "Without a U, the gap in r²SCAN+rVV10 of a compound with moments on an open d shell can be several times too narrow.", "r²SCAN+rVV10 can choose the wrong magnetic order, or give one to a crystal that really has none."], "values": {"formation_energy_eV_per_atom": -1.842, "energy_above_hull_meV_per_atom": 82, "cohesive_energy_eV_per_atom": 4.77, "band_gap_eV": 0.86, "gap_is_direct": false, "least_direct_gap_eV": 0.94, "density_g_per_cm3": 2.98, "volume_Å3_per_atom": 25.86, "magnetic_order": "antiferromagnetic", "kind_of_order_is_decided_in_this_method": true, "net_moment_μB_per_formula_unit": 0.0, "dimensions_of_bonding": 3, "is_polar": false, "nearest_neighbours_Å": {"Mn–S": 2.45, "Y–S": 2.71, "K–S": 3.13}, "neighbours": {"K": "6 S (2 at 3.13 and 4 at 3.15 Å)", "Y": "6 S (2 at 2.71 and 4 at 2.74 Å) [YS₆ octahedron, angles 77 to 103°]", "Mn": "6 S at 2.45 Å [MnS₆ octahedron]", "S1": "3 Y at 2.71 Å and 3 K at 3.13 Å", "S2": "1 Mn at 2.45 Å, 2 Y at 2.74 Å and 2 K at 3.15 Å"}, "shortest_distances_of_other_pairs_Å": {"K–K": 3.89, "Y–Y": 3.89, "Y–Mn": 3.89}, "lowest_mixture_of_other_formulas": [{"formula": "KYS2", "space_group": "R-3m", "share_of_atoms": 0.8, "formation_energy_eV_per_atom": -2.206, "structure_is_from": "the Materials Project"}, {"formula": "MnS2", "space_group": "P-3m1", "share_of_atoms": 0.2, "formation_energy_eV_per_atom": -0.8, "structure_is_by_analogy": true}], "energy_above_that_mixture_meV_per_atom": 82}, "structure": {"cell": {"a": 7.789, "c": 22.153}, "sites": [["K", "9d", 0.5, 0, 0.5], ["Y", "9e", 0.5, 0, 0], ["Mn", "3a", 0, 0, 0], ["S", "6c", 0, 0, 0.2649], ["S", "18h", 0.1497, 0.8503, 0.0624]], "relaxed_in": "r²SCAN+rVV10", "before_relaxation": {"source": "a calculated one from the Alexandria database", "space_group": "R-3m", "cell": {"a": 7.841, "c": 22.494}, "sites": [["K", "9d", 0.5, 0, 0.5], ["Y", "9e", 0.5, 0, 0], ["Mn", "3a", 0, 0, 0], ["S", "6c", 0, 0, 0.2656], ["S", "18h", 0.1491, 0.8509, 0.0615]]}}, "notes_on_the_results": {"notes": ["Through its 6 S, Y shares edges with 4 Y and 2 Mn. Through its 6 S, Mn shares edges with 6 Y. That count leaves out K.", "The formation energy is relative to bcc K, hcp Y (ferromagnetic in r²SCAN+rVV10, unlike the real metal; the moments lower that metal by about 40 meV per Y atom), antiferromagnetic δ-Mn (lower in r²SCAN+rVV10 than its usual form) and orthorhombic S₈."], "on_the_method": {"known_error": "On compounds with a large volume per atom in our tests, it missed measured formation enthalpies by 0.06 eV per atom and volumes by 1.7% on average. Its competing phases and elements may have used any of our builds. Put on one zero, their energies agreed within 0.13 meV per atom in nine of ten, but about one magnetic run in fifty ended in another state."}}, "run_times": {"relaxation_and_ground_state": ["The learned potential PET-OMat, first guess at the structure, which DFT may not use (15 atoms): 8 s on 4 vCPUs (Intel Xeon).", "r²SCAN+rVV10 single point (15 atoms, 25 k-points, spin-polarised): 22 s on 4 vCPUs (Intel Xeon).", "r²SCAN+rVV10 single point, 7 runs (spin-polarised): from 9 s (15 atoms, 4×4×4 k-mesh, light settings) to 56 s (30 atoms, 64 k-points) on 16 vCPUs (Intel Xeon), summing to 2.8 min.", "r²SCAN+rVV10 relaxation (15 atoms, 4×4×4 k-mesh, spin-polarised, 5 steps): 17 s on 16 vCPUs (Intel Xeon).", "r²SCAN+rVV10 single point with band energies, 3 runs (30 atoms, 64 k-points, spin-polarised): from 67 s (bands at 20 k-points) to 2.4 min (bands at 10 k-points) on 16 vCPUs (Intel Xeon), summing to 4.8 min.", "Together these used 2.1 vCPU-hours."]}}